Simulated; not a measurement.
{"formula": "Sn2BiAs", "space_group": "R-3m", "property": "band gap", "method": {"name": "HSE06, without phonons or spin–orbit coupling, but for the values that name the coupling", "program": "dft", "known_error": "In our tests HSE06 closed several narrow gaps, of up to 0.3 eV, and an optical one of 0.75 eV. A zero can also be false where the real crystal has a lower symmetry."}, "values": {"band_gap_eV": 0.0, "band_gap_with_spin_orbit_eV": 0.0}, "structure": {"cell": {"a": 4.21, "c": 21.19}, "sites": [["Sn", "6c", 0, 0, 0.2413], ["Bi", "3a", 0, 0, 0], ["As", "3b", 0, 0, 0.5]], "relaxed_in": "r²SCAN+rVV10", "starting_structure": "a calculated one from the Alexandria database"}, "ground_state": {"method": "r²SCAN+rVV10", "program": "dft", "energy_above_hull_meV_per_atom": 80, "band_gap_eV": 0.0, "band_gap_with_spin_orbit_eV": 0.0, "magnetic_order": "none"}, "notes_on_the_results": {"notes": ["When HSE06 is made self-consistent with spin–orbit coupling, there is still no gap."]}, "run_times": {"this_property": ["HSE06 single point with band energies (4 atoms, 196 k-points, bands at 8 k-points): 12 s on 16 vCPUs (AMD EPYC).", "r²SCAN+SOC single point with band energies (4 atoms, 256 k-points, with a search for the band edges over many further k-points): 6 s on 16 vCPUs (AMD EPYC).", "HSE06+SOC single point with band energies (4 atoms, 196 k-points, bands at 3 k-points): 2.1 min on 16 vCPUs (AMD EPYC).", "r²SCAN single point, 2 runs (4 atoms): 4 s (108 k-points) and 16 s (2,048 k-points) on 4 vCPUs (AMD EPYC).", "r²SCAN single point with band energies (4 atoms, 500 k-points, bands at 213 k-points): 14 s on 4 vCPUs (AMD EPYC).", "Together these used 41 vCPU-minutes."]}}